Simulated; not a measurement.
{"formula": "SbSI", "space_group": "Pnma", "property": "an insulator's gap by GW with its levels iterated, and r²SCAN's screening held", "method": {"name": "evGW₀, starting from the crystal as relaxed in r²SCAN+rVV10", "program": "VASP 6.6.1; our DFT code", "as_run": ["evGW₀, by VASP on top of our DFT code's G₀W₀, on the structure that r²SCAN+rVV10 relaxed in our DFT code, without spin–orbit coupling or phonons. The levels in G are iterated, while the orbitals and the screening stay r²SCAN's."], "by_quantity": ["band gap, least direct gap: evGW₀"], "in_general": "The quasiparticle levels are put back into the Green's function until they reproduce themselves, while the orbitals and the screening stay r²SCAN's. That suits s and p semiconductors, and fails where r²SCAN's bands are poor. Spin–orbit coupling and phonons are left out. On nine simple solids it missed measured gaps, with phonons' effect removed, by 0.1 eV on average and 0.4 at worst. Our DFT code calculates the first step and VASP the further cycles. Our own scripts extrapolate the first step in plane waves and k-points, add the cycles' change, and interpolate onto denser bands."}, "notes": ["evGW₀, by VASP on top of our DFT code's G₀W₀, on the structure that r²SCAN+rVV10 relaxed in our DFT code, without spin–orbit coupling or phonons. The levels in G are iterated, while the orbitals and the screening stay r²SCAN's.", "Spin–orbit coupling on I and Sb can narrow the gap by tenths of an eV or more where their p or d states form a band edge, above all a degenerate one."], "structure": {"cell": {"a": 8.633, "b": 4.087, "c": 10.227}, "sites": [["Sb", "4c", 0.1176, 0.25, 0.1238], ["S", "4c", 0.346, 0.25, 0.4548], ["I", "4c", 0.0088, 0.25, 0.6731]], "relaxed_in": "r²SCAN+rVV10", "starting_structure": "a measured one from the Crystallography Open Database"}, "values": {"band_gap_by_evGW₀_in_eV": 2.58, "least_direct_gap_by_evGW₀_in_eV": 2.68}, "notes_on_the_results": {"notes": ["Band gap by evGW₀: 2.58 eV, indirect, from a point near k = (0, 0.2, 0) to a point near k = (0.3, 0, 0.44). The least direct gap is 2.68 eV, at a point near k = (0.21, 0, 0.38). Other k-points, in another valley or along a flat band, lie so near an edge in energy that whether the gap is direct is too close to tell. Here k is in the reciprocal axes of the conventional cell.", "Between the two edge states r²SCAN gives a gap of 1.90 eV, one step of GW from it gives 2.48 and evGW₀ gives 2.58.", "One step keeps only the share Z of the correction, 0.76 at the top and 0.78 at the bottom, and iterating the levels restores part of the rest.", "Convergence: the first step is our DFT code's, extrapolated in its k-mesh and basis, with a remainder that is fitted to higher cutoffs in small cells. What the cycles add to it is VASP's, on 6 k-points with the screening cut off at 100 eV. The numerical error is about ±0.09 eV, its largest part from the first step's extrapolations."], "on_the_method": {"caveats": ["The numerical error is about ±0.09 eV, its largest part from the first step's extrapolations."], "uncertainty_of_the_calculation": {"band gap": "0.09 eV"}}}, "run_times": {"this_calculation": ["Our DFT code, G₀W₀@r²SCAN quasiparticle energies with their ground state, 4 runs (12 atoms): from 2.1 min (2 k-points, 895 bands, 100 eV screening cutoff) to 15 min (2 k-points, 1,825 bands, 165 eV screening cutoff) on 4 vCPUs, summing to 35 min.", "Our DFT code, G₀W₀@r²SCAN quasiparticle energies with their ground state, 2 runs (12 atoms): 7.2 min (20 k-points, 895 bands, 100 eV screening cutoff) and 41 min (2 k-points, 3,523 bands, 260 eV screening cutoff) on 16 vCPUs.", "Our DFT code, r²SCAN+rVV10 single point with band energies, 2 runs (12 atoms, 36 k-points): 11 s (bands at 8 k-points) and 12 s (bands at 2 k-points) on 4 vCPUs (AMD EPYC)."]}}